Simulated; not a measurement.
{"formula": "MnRuGe4", "space_group": "I4/mcm", "property": "electric field gradients and quadrupole couplings", "method": {"name": "r²SCAN", "program": "dft", "known_error": "In our tests on 74 crystals, none a known magnet or with a U, 83 quadrupole couplings lay typically 10% from the measured ones, but small ones can be far off, and in four salts with nearly degenerate d orbitals Fe's Mössbauer splittings were mostly 1.6 to 3 times too large."}, "notes": ["The gradients are for atoms at rest. Vzz is the tensor's principal value of largest size. A coupling is the size of eQVzz/h, for the isotope's tabulated quadrupole moment Q (Stone, IAEA, INDC(NDS)-0833, 2021).", "The gradients are those of the magnetic state, whose order, uneven filling of the orbitals or slight distortion can give a site a gradient or an asymmetry that the structure's symmetry forbids. Where it makes a site's atoms differ, the largest is given. An NQR line leaves out the hyperfine field of that order, which would split it.", "The remaining notes are on the crystal's structure and ground state.", "r²SCAN can give a metal moments that are too large, or that the real one lacks, and can choose the wrong order."], "caution": "Some of these results are doubtful; see the notes after them.", "values": {"sites": {"Mn": {"Vzz_1e21_V_per_m2": -7.59, "asymmetry": 0.0, "Vzz_axis": "along c (towards a neighbouring Ru)", "isotope": "55Mn", "quadrupole_coupling_size_MHz": 60.5, "highest_NQR_line_MHz": 18.2}, "Ru": {"Vzz_1e21_V_per_m2": -0.33, "asymmetry": 0.0, "isotope": "101Ru", "quadrupole_coupling_size_MHz": 3.65, "highest_NQR_line_MHz": 1.09}, "Ge": {"Vzz_1e21_V_per_m2": 7.15, "asymmetry": 0.81, "isotope": "73Ge", "quadrupole_coupling_size_MHz": 33.9, "highest_NQR_line_MHz": 5.34}}}, "structure": {"cell": {"a": 6.093, "c": 10.413}, "sites": [["Mn", "4c", 0, 0, 0], ["Ru", "4a", 0, 0, 0.25], ["Ge", "16l", 0.1481, 0.6481, 0.1355]], "relaxed_in": "r²SCAN", "starting_structure": "a calculated one from the Alexandria database"}, "ground_state": {"method": "r²SCAN", "program": "dft", "energy_above_hull_meV_per_atom": 59, "magnetic_order": "antiferromagnetic"}, "notes_on_the_results": {"notes": ["By Löwdin's projections, Mn's d orbitals hold 5.59 electrons, and dxy + dx²−y² − (dxz + dyz)/2 − dz² is −0.13, with z along the axis of Vzz. These counts move charge from anions to cations, so they compare only between sites with like neighbours, and to about 0.03 electron. A positive imbalance makes Vzz more positive, but uneven p orbitals, which aren't counted, often outweigh it.", "At Ru and Ge, a coarser mesh of k-points may change the gradient by up to a quarter, or by 0.04 × 10²¹ V/m² where it is small.", "Where the asymmetry is near 1, Vzz's sign and axis say little."]}, "run_times": {"this_property": ["r²SCAN single point with electric field gradients, 2 runs (12 atoms, spin-polarised): 31 s (432 k-points) and 37 s (972 k-points) on 16 vCPUs.", "r²SCAN single point (12 atoms, 432 k-points, spin-polarised): 32 s on 16 vCPUs (Intel Xeon).", "Together these used 27 vCPU-minutes."]}}